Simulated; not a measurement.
{"material": "amorphous Si₆₄N₂₁H₈O₇ at 2.140 g/cm³", "nominal_atomic_percent": {"H": 8.0, "N": 21.0, "O": 7.0, "Si": 64.0}, "how_its_cells_were_made": "Learned potentials (NEPs) cooled 6 melts of about 107 atoms (starting temperature 3200 to 3700 K) at 7.4 to 30 K/ps, at the stated density. Of several coolings of each, the amorphous one of lowest energy was annealed by the learned potential PET-MAD. The amorphous ones were 6 from NEP89. VASP, in r²SCAN+rVV10 without spin, then relaxed each glass's atoms at 0 K. Springs hindered gas molecules from forming while it was hot, and O from bonding to C or H. The density is an input. So fast a quench leaves far more dangling bonds than a real film has, and the composition may really crystallise or unmix.", "cell": "Number 5 of 6. One cell's values scatter about the glass's.", "atoms_in_the_cell": {"H": 8, "N": 22, "O": 7, "Si": 67}, "structure": {"method": "A learned potential's quench, last relaxed in r²SCAN+rVV10 by our DFT code.", "cubic_cell_side_angstrom": 12.147, "positions_angstrom": {"H": [[9.46, 7.8, 3.94], [5.16, 6.92, 0.34], [8.8, 4.96, 3.36], [2.26, 8.74, 5.03], [8.53, 1.26, 2.08], [5.27, 1.5, 6.56], [2.39, 0.7, 6.06], [7.76, 10.73, 3.54]], "N": [[2.71, 6.17, 0.81], [10.46, 6.94, 11.0], [0.33, 2.54, 12.13], [4.94, 4.42, 1.14], [0.12, 5.42, 0.65], [5.58, 6.4, 8.8], [2.37, 0.86, 1.27], [8.13, 2.72, 10.88], [5.51, 4.09, 10.5], [7.64, 3.55, 1.54], [10.25, 4.19, 11.44], [9.84, 7.89, 3.0], [0.98, 7.21, 10.91], [10.6, 3.7, 2.04], [1.92, 3.6, 1.9], [3.23, 2.78, 11.47], [7.94, 5.6, 10.39], [9.1, 5.97, 0.96], [5.89, 1.9, 0.11], [8.55, 0.99, 1.1], [3.67, 6.48, 10.4], [11.91, 8.2, 1.18]], "O": [[12.1, 9.0, 3.99], [10.73, 10.0, 6.13], [11.3, 11.45, 4.04], [1.12, 10.7, 5.71], [3.95, 10.95, 5.63], [8.72, 8.46, 6.76], [2.32, 11.82, 3.71]], "Si": [[7.6, 2.23, 0.35], [9.12, 10.04, 6.52], [8.53, 9.62, 0.37], [11.55, 7.89, 2.9], [7.6, 3.45, 7.83], [7.2, 4.0, 10.08], [9.05, 4.51, 1.96], [5.01, 8.0, 5.36], [0.73, 7.26, 9.15], [4.37, 6.09, 1.29], [1.5, 5.3, 1.7], [6.82, 6.68, 2.9], [6.26, 4.37, 2.28], [6.26, 10.25, 12.1], [2.0, 2.45, 0.53], [6.13, 9.09, 10.02], [11.56, 11.59, 2.39], [2.58, 9.64, 11.95], [9.78, 3.49, 5.49], [6.12, 10.82, 8.33], [2.47, 11.57, 5.33], [11.46, 3.9, 0.5], [4.75, 7.78, 2.98], [3.03, 2.09, 9.71], [5.48, 10.34, 5.98], [7.62, 11.17, 4.97], [11.82, 1.41, 10.87], [11.87, 6.95, 12.05], [8.5, 11.24, 8.5], [9.6, 11.7, 1.04], [11.86, 10.27, 5.0], [3.54, 11.79, 0.88], [11.41, 3.89, 3.64], [2.56, 7.11, 11.52], [8.92, 7.17, 7.8], [1.64, 5.86, 5.81], [6.52, 6.15, 5.21], [9.35, 5.7, 11.42], [4.49, 9.73, 1.51], [2.95, 3.95, 8.13], [7.17, 6.9, 9.36], [9.0, 1.28, 7.66], [4.84, 3.3, 11.92], [0.77, 5.07, 7.95], [4.48, 0.09, 9.49], [8.69, 7.5, 1.75], [9.86, 2.87, 10.39], [8.24, 1.37, 5.43], [9.62, 9.98, 10.26], [10.55, 7.85, 9.46], [8.4, 5.23, 6.45], [1.23, 0.7, 9.26], [0.47, 5.96, 3.73], [10.33, 3.19, 7.97], [5.34, 0.29, 11.69], [1.43, 0.68, 2.74], [0.3, 9.89, 0.8], [2.79, 7.92, 6.14], [6.28, 2.49, 6.08], [11.12, 11.35, 11.47], [5.34, 4.13, 4.63], [4.53, 5.19, 9.53], [2.48, 8.72, 8.35], [1.47, 2.92, 3.53], [3.02, 3.96, 5.46], [4.41, 7.7, 9.36], [2.53, 10.83, 9.73]]}}, "density": {"method": "It's an input.", "g_per_cm3": 2.14}, "pressure": {"method": "The static pressure at that density, in r²SCAN+rVV10 by our DFT code.", "known_error": "It was within 1.5 GPa of VASP's in 19 films. It depends on the quench, and isn't a prediction of a deposited film's stress.", "gpa": -5.4}, "thermal_conductivity": {"method": "Calculated by the harmonic theory of Allen and Feldman, in r²SCAN+rVV10 without spin, by our plane-wave PAW DFT code. That relaxed the cell's atoms again at its volume, to 0.003 eV/Å, and found its force constants by perturbation theory, at 500 eV and the k-point (¼, ¼, ¼). They were interpolated to 4×4×4 wavevectors, with the long-ranged forces of the Born charges. A mode's diffusivity sums its couplings to the others by the heat flux, and we gave that sum's delta function a Gaussian's standard deviation of 1.2 meV, which is four spacings of the lower half of the modes. The modes have Bose–Einstein statistics, and the structure is frozen at every temperature. Anharmonicity, the long free paths of sound waves, any electrons' heat and a film's interfaces are left out.", "known_error": "It failed its check, and can read far too low. For 17 films of silicon nitride, silicon and carbon at room temperature, it gave a median 0.7 of the measured value, and 0.4 to 1.0 for eight in ten. It told them apart no better than one constant does. Hydrogenated silicon came out at a third of the measured value, and a bulk diamond-like carbon at under a tenth. Three carbon films read 0.8 to 1.5 at room temperature, and 0.4 to 0.9 at 100 K.", "cautions": ["Some of these results are doubtful; see the notes after them."], "at_300_k_w_per_m_k": 0.7, "along_x_y_and_z_at_300_k_w_per_m_k": [0.832, 0.731, 0.539], "by_temperature_w_per_m_k": {"100 K": 0.383, "150 K": 0.525, "200 K": 0.611, "250 K": 0.665, "300 K": 0.7, "400 K": 0.742, "500 K": 0.764, "600 K": 0.778}, "notes_on_the_results": {"cautions": ["In this cell, halving or doubling the Gaussian changes the value at 100 K by 13%."]}}, "dielectric_response": {"method": "Perturbation theory in r²SCAN+rVV10 by our DFT code, on a shifted 2×2×2 mesh, with the ions' part from the harmonic modes at Γ. One soft mode can dominate that part in a cell.", "known_error": "These weren't checked against measurements, and defect levels in a quenched cell's gap can inflate them. In 16 cells the electronic constant was a median 7% above that of a method in VASP, and the static one 11%.", "electronic_dielectric_constant": 9.4, "static_dielectric_constant": 12.9, "mean_born_charges_e": {"H": -0.39, "N": -3.06, "O": -2.36, "Si": 1.3}}, "run_times": ["r²SCAN+rVV10 relaxation, perturbation theory with a field and Allen–Feldman sums in our DFT code (104 atoms): 865 s on 16 vCPUs (AMD EPYC)."]}